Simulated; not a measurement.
{"formula": "Bi2Se2S", "space_group": "Pnma", "property": "point defect", "of": {"defect": "S vacancy"}, "method": {"name": "DD-RSH-CAM supercell at one k-point, with the atoms held where r²SCAN+rVV10 left them after a search in PBEsol, and corrected for its size", "program": "VASP 6.6.1, with our DFT code for the band gap and the permittivities, and pydefect 0.10.1 for the correction", "known_error": "Seven anion vacancies' levels were 0.2 eV from measured ones on average."}, "notes": ["Charges from +2 to −2 were calculated, in a supercell of 60 atoms whose images lie 11.4 Å apart. There, at one mean-value k-point, away from Γ, VASP relaxed 14 defect structures with PBEsol, and then, with r²SCAN+rVV10, the best at each charge that the defect held. A relaxation stops, often at its first step in the second functional, once it is predicted to gain under 4 meV more in the first or 8 meV in the second, and that gain is counted. One that runs out of steps may have up to 50 meV left. The size correction (after Kumagai and Oba) uses a static permittivity of 21 to 110 by axis.", "Only the nearest neighbours are listed, so longer bonds may be left out.", "The remaining notes are on the crystal's structure and ground state.", "Without spin–orbit coupling, the gap in r²SCAN+rVV10 of a compound of Pb, Bi or Po can be far wider than the real one, as it is in PbTe and Bi₂Te₃.", "With spin–orbit coupling a gap in r²SCAN+rVV10 is usually too narrow, so it needn't be nearer the real one than the gap without."], "caution": "Some of these results are doubtful; see the notes after them.", "structure": {"cell": {"a": 11.651, "b": 4.084, "c": 11.366}, "sites": [["Bi", "4c", 0.0131, 0.25, 0.1656], ["Bi", "4c", 0.3387, 0.25, 0.9627], ["Se", "4c", 0.0526, 0.25, 0.6337], ["Se", "4c", 0.2217, 0.25, 0.2994], ["S", "4c", 0.3815, 0.25, 0.5546]], "relaxed_in": "r²SCAN+rVV10", "starting_structure": "a calculated one from the Materials Project"}, "values": {"host_band_gap_eV": 1.47, "stable_charges": [2, -2], "further_charges_may_be_stable": true, "transition_levels": [{"charges": "+2/-2", "above_valence_band_eV": 1.24, "below_conduction_band_eV": 0.23}]}, "ground_state": {"method": "r²SCAN+rVV10", "program": "our DFT code", "energy_above_hull_meV_per_atom": 9, "magnetic_order": "none"}, "notes_on_the_results": {"notes": ["VASP then ran DD-RSH-CAM on five of the defect's structures and on the perfect cell, with the atoms held. Those are the states that were stable in r²SCAN or might become so, and the hybrid hasn't tested any other charge. The valence-band top is the perfect cell's highest level, moved by r²SCAN's step from its k-point to the true top, and the gap of 1.5 eV is DD-RSH-CAM's by our DFT code. These values leave out spin–orbit coupling, which narrows the ground state's gap by 0.47 eV. DD-RSH-CAM's share of exact exchange falls from 100% at short range to 7% at long range, which is the inverse of the crystal's electronic permittivity, and is half way between at 0.4 Å.", "As the Fermi level rises through the gap, the defect's charge goes from +2 to −2. (+2/−2) lies 1.24 eV above the valence-band top and 0.23 eV below the conduction-band bottom. It takes more than one electron at once (negative U), and there the charge +1 lies 0.21 eV higher, 0 lies 0.03 eV higher and −1 lies 0.24 eV higher.", "Counting from the valence-band top, the study from r²SCAN+rVV10's energies, in HSE06's gap of 1.5 eV, has (+2/0) at 1.18 eV; (0/−2) at 1.23 eV. That puts (+2/0) 0.36 eV and (0/−2) 0.31 eV below HSE06's conduction-band bottom.", "At a charge of +2, its 3 nearest Bi (at first 2.70 to 2.93 Å away) move about 0.3 Å outwards. At a charge of −2, one Bi atom nearby moves 1.2 Å towards the site, and then has 2 S at 2.77 to 3.13 Å, 1 Se at 2.99 Å and 2 Bi at 3.29 to 3.33 Å.", "That near the conduction-band bottom, and at so high a charge, (+2/−2) may not lie in the gap at all, given the error of the correction for the cell's size.", "The remaining notes are on the crystal's structure and ground state.", "The crystal lies 9 meV per atom above another structure of this formula, one built by analogy with a form of Bi₂Te₂S, in space group R-3m.", "The ground state's band edges weren't searched for again with spin–orbit coupling, so its gap with that may be too wide."]}, "run_times": {"this_property": ["Our DFT code, r²SCAN DFPT permittivity and Born charges with their ground state (20 atoms, 40 k-points, further k-points of its own for the field's response): 9.6 min on 4 vCPUs (Intel Xeon 6975P-C).", "Our DFT code, RPA@r²SCAN dielectric matrix at one q-point with its ground state (20 atoms, 2 k-points, 2,256 empty bands, 100 eV screening cutoff): 1.8 min on 16 vCPUs (AMD EPYC).", "Our DFT code, DD-RSH-CAM single point (20 atoms, 32 k-points): 3.0 min on 32 vCPUs (AMD EPYC).", "Our DFT code, DD-RSH-CAM's screened stand-in single point with band energies (20 atoms, 32 k-points, bands at 4 k-points): 4.1 min on 32 vCPUs (AMD EPYC).", "Our DFT code, r²SCAN single point, 2 runs (20 atoms): 18 s (20 k-points) and 24 s (84 k-points) on 4 vCPUs.", "Our DFT code, r²SCAN single point with band energies, 3 runs (20 atoms, 20 k-points): from 26 s (bands at 24 k-points) to 33 s (bands at 18 k-points) on 4 vCPUs (Intel Xeon), summing to 91 s.", "Our DFT code, HSE06 single point with band energies (20 atoms, 32 k-points, bands at 4 k-points): 3.4 min on 32 vCPUs (AMD EPYC).", "Our DFT code, r²SCAN single point with band energies (20 atoms, 63 k-points, bands at 4 k-points): 36 s on 4 vCPUs (AMD EPYC).", "Our DFT code, r²SCAN DFPT Γ-point phonons, permittivity and Born charges with their ground state (20 atoms, 40 k-points, further k-points of its own for the field's response): 3.8 min on 16 vCPUs (AMD EPYC).", "pydefect, finite-size charge corrections, 18 runs: 2 to 4 s each on 4 vCPUs (AMD EPYC), summing to 56 s.", "Its runs, timed or not, include those on the perfect crystal, and the semilocal search for the defect's structures."]}}